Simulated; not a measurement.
{"formula": "CaSiO3", "space_group": "P2_1/c", "property": "Bader charges", "method": {"name": "r²SCAN, with Bader's analysis of the density", "program": "our DFT code", "known_error": "In our tests on over 100 crystals, our DFT code's and VASP's mean charges of an element differed by 0.01 e in the median, and by about 0.3 e at most, in perchlorates, where our DFT code's match a calculation with all the electrons."}, "notes": ["Sites are numbered by element in the order of the structure's list, and are given only where an element's atoms differ by 0.05 e or more.", "A Bader charge is not an oxidation state: in a salt it's usually smaller, and in an alloy it also counts how the atoms share the space.", "Our own script averages the atoms' charges, and gives any maximum of the density on a bond between two like atoms of a non-metal or metalloid to those atoms.", "The remaining notes are on the crystal's structure and ground state.", "The gap in r²SCAN is typically 20 to 30% too narrow, by our tests."], "values": {"mean_charges_e": {"Ca": 1.63, "Si": 3.32, "O": -1.65}, "charges_of_unlike_sites_e": {"O1": -1.63, "O2": -1.63, "O3": -1.63, "O4": -1.63, "O5": -1.71, "O6": -1.63, "O7": -1.62, "O8": -1.7, "O9": -1.7}, "mean_basin_volumes_Å3": {"Ca": 12.1, "Si": 2.8, "O": 17.1}}, "structure": {"cell": {"a": 7.075, "b": 7.32, "c": 15.417, "beta": 95.51}, "sites": [["Ca", "4e", 0.0289, 0.1246, 0.2527], ["Ca", "4e", 0.2601, 0.6266, 0.5998], ["Ca", "4e", 0.2632, 0.1218, 0.602], ["Si", "4e", 0.2306, 0.1584, 0.9075], ["Si", "4e", 0.2306, 0.5924, 0.9076], ["Si", "4e", 0.4434, 0.6238, 0.3015], ["O", "4e", 0.0346, 0.6392, 0.8494], ["O", "4e", 0.0358, 0.1124, 0.8479], ["O", "4e", 0.2337, 0.1223, 0.0092], ["O", "4e", 0.2369, 0.6278, 0.0099], ["O", "4e", 0.2725, 0.1242, 0.39], ["O", "4e", 0.2997, 0.6238, 0.2144], ["O", "4e", 0.3299, 0.1253, 0.201], ["O", "4e", 0.4063, 0.6967, 0.8644], ["O", "4e", 0.4076, 0.0556, 0.8642]], "relaxed_in": "r²SCAN", "starting_structure": "a measured one from the Crystallography Open Database"}, "ground_state": {"method": "r²SCAN", "program": "our DFT code", "energy_above_hull_meV_per_atom": 0, "magnetic_order": "none"}, "run_times": {"this_property": ["Our DFT code, r²SCAN single point with Bader charges (60 atoms, 60 k-points): 31 s on 16 vCPUs (AMD EPYC)."]}}